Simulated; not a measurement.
{"formula": "AgAuCl2", "space_group": "C2/m", "property": "electric field gradients and quadrupole couplings", "method": {"name": "r²SCAN+rVV10", "program": "dft", "known_error": "These runs use's own PAW data, which differ from the ground state's."}, "notes": ["The gradients are for atoms at rest. Vzz is the tensor's principal value of largest size. A coupling is the size of eQVzz/h, for the isotope's tabulated quadrupole moment Q (Stone, IAEA, INDC(NDS)-0833, 2021).", "Spin–orbit coupling is left out, which can move the gradients at and beside Au. In our tests it moved some heavy elements' by next to nothing, and Bi's in Bi₂Se₃ by over half.", "The remaining notes are on the crystal's structure and ground state.", "r²SCAN+rVV10 puts Cu's and Ag's filled d levels too high, so such a compound's gap is typically 1 to 2 eV too narrow, and can close."], "caution": "The crystal's structure or ground state is in some doubt; see the notes after the results.", "structure": {"cell": {"a": 9.888, "b": 3.783, "c": 4.939, "beta": 96.2}, "sites": [["Ag", "2a", 0, 0, 0], ["Au", "2d", 0, 0.5, 0.5], ["Cl", "4i", 0.3294, 0, 0.779]], "relaxed_in": "r²SCAN+rVV10", "starting_structure": "a calculated one from the Alexandria database"}, "values": {"sites": {"Ag": {"Vzz_1e21_V_per_m2": 12.2, "asymmetry": 0.01}, "Au": {"Vzz_1e21_V_per_m2": -36.6, "asymmetry": 0.06, "Vzz_axis": "towards a neighbouring Cl", "isotope": "197Au", "quadrupole_coupling_size_MHz": 485, "highest_NQR_line_MHz": 242}, "Cl": {"Vzz_1e21_V_per_m2": 16.0, "asymmetry": 0.06, "isotope": "35Cl", "quadrupole_coupling_size_MHz": 31.6, "highest_NQR_line_MHz": 15.8}}}, "ground_state": {"method": "r²SCAN+rVV10", "program": "dft", "energy_above_hull_meV_per_atom": 59, "magnetic_order": "none"}, "notes_on_the_results": {"notes": ["By Löwdin's projections in the DFT code, Au's d orbitals hold 9.68 electrons, and dxy + dx²−y² − (dxz + dyz)/2 − dz² is +0.27, with z along the axis of Vzz. These counts move charge from anions to cations, so they compare only between sites with like neighbours, and to about 0.03 electron. A positive imbalance makes Vzz more positive, but uneven p orbitals, which aren't counted, often outweigh it.", "The gradient at Au is less sure than the known error says. Those of linear gold(I) were 11 to 38% too small, and those of square-planar gold(III) up to 1.9 mm/s off, most of all where the measured one is near zero.", "The remaining notes are on the crystal's structure and ground state.", "The crystal's relaxation moved far from the starting structure."]}, "run_times": {"this_property": ["r²SCAN+rVV10 single point with electric field gradients (4 atoms, 480 k-points): 21 s on 4 vCPUs (Intel Xeon).", "r²SCAN+rVV10 single point (4 atoms, 480 k-points): 20 s on 4 vCPUs (Intel Xeon).", "Together these used 2.7 vCPU-minutes."]}}